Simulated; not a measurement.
{"material": "Ta₂AlC on Si(110)", "family": "metallic compounds on silicon and germanium", "design": {"semiconductor": "Si", "face": "(110)", "contact": "Ta2AlC"}, "name": "Ta₂AlC on Si(110)", "semiconductor": "Si", "semiconductor_face": "(110)", "contact": "Ta2AlC", "contact_structure": "MAX phase", "contact_space_group": "P6_3/mmc", "spin": "none, so any magnetic order is left out", "terminating_element": null, "segregated_element": null, "method": "Periodic cells of alternating semiconductor and contact, each with two interfaces and its own orientation of the contact, which takes the strain. The learned potential PET-MAD chose each cell's endings and arrangement. Our DFT code then relaxed all but the semiconductor's middle in r²SCAN (PAW, 480 eV). A barrier joins r²SCAN's Fermi level to the bulk's HSE06 band edges through the electrostatic potential in that middle, with spin–orbit coupling in the valence edge. It and the interface energy are means of the cell's two interfaces. The interface energy is against the bulk semiconductor and the strained contact, whose strain energy is the learned potential's, at the chemical potentials given, which are in the middle of any range that is left free, and against the pure element for any added atoms. That with no reservoir has each cell at the potentials that favour it least, of those that the two crystals allow. A relaxation has settled once its forces are under 0.12 eV/Å and the next step promises under 0.03 eV, or once they are under 0.35 eV/Å and two steps have gained under 0.03 eV.", "check_against_measurements": {"summary": "This method failed its comparison with measurements on such contacts. Against published barriers of 12 compound contacts on Si and Ge, half of them sputtered nitrides and most with one reading, it was 0.30 eV off (root mean square). The difference between two contacts was 0.36 eV off, which is worse than the 0.26 eV of predicting none, and had the right sign in only 7 of 18 pairs that differ by 0.2 eV or more. Three of the nitrides, including the worst miss, had an amorphous layer at the interface, which the calculation lacks, but it fails without them too. SiGe and interface energies are unchecked. So these values are this method's, and aren't known to be a real contact's.", "properties": {}}, "notes": ["with one cell, the barrier is that of the arrangement found, and another search could give a different one", "every interface is clean and at 0 K; the search lets the outer 3 to 4 Å of each crystal mix, which for a reactive metal can take up most or all of the contact, as that may be only 11 Å thick", "the search is short and can miss the lowest arrangement, and the barriers have no image lowering or band bending", "the k-mesh is shifted to leave out the zone's centre, so states at a band's very edge aren't sampled; a negative barrier means that the Fermi level lies in the band, and its size is rough", "VASP supplied the band edges' small steps from the k-mesh to the true extrema, and the spin–orbit shift"], "electron_barrier_eV": 0.23, "hole_barrier_eV": 0.89, "hse06_band_gap_eV": 1.12, "interface_energy_J_per_m2": 0.4, "interface_energy_with_no_reservoir_J_per_m2": 1.35, "values_are": "means over the cells", "cells_without_a_result": 0, "barrier_standard_error_eV": 0.14, "barrier_standard_error_is": "from the 0.14 eV by which such a contact's cells usually scatter", "chemical_potentials_against_the_elements_eV": {"Si": 0.0, "Ta": -0.41, "Al": -0.83, "C": -0.83}, "cells": [{"contact_face": "(0001)", "contact_strains_percent": [2.1, 0.0], "area_angstrom2": 83.7, "formula": "C30Al20Si104Ta62", "electron_barrier_eV": 0.23, "hole_barrier_eV": 0.89, "interface_energy_J_per_m2": 0.4, "k_mesh": [6, 2, 1], "largest_force_eV_per_angstrom": 0.11, "relaxation_settled": true, "thickest_mixed_layer_angstrom": 0.4, "contact_atoms": 112, "contact_atoms_over_3.6_angstrom_from_the_semiconductors": 80, "structure_from_the_learned_potential": {"lattice_angstrom": [[0.0, 5.44, 0.0], [-15.386, 0.0, 0.0], [-6.562, -1.193, 43.881]], "species": ["Ta", "Ta", "Ta", "Ta", "Ta", "Ta", "Ta", "Ta", "Ta", "Ta", "C", "C", "C", "C", "C", "C", "C", "C", "C", "C", "Ta", "Ta", "Ta", "Ta", "Ta", "Ta", "Ta", "Ta", "Ta", "Ta", "Si", "Si", "Si", "Si", "Si", "Si", "Si", "Si", "Ta", "Si", "Si", "Si", "Si", "Si", "Si", "Si", "Si", "Si", "Si", "Si", "Si", "Si", "Si", "Si", "Si", "Si", "Si", "Si", "Si", "Si", "Si", "Si", "Si", "Si", "Si", "Si", "Si", "Si", "Si", "Si", "Si", "Si", "Si", "Si", "Si", "Si", "Si", "Si", "Si", "Si", "Si", "Si", "Si", "Si", "Si", "Si", "Si", "Si", "Si", "Si", "Si", "Si", "Si", "Si", "Si", "Si", "Si", "Si", "Si", "Si", "Si", "Si", "Si", "Si", "Si", "Si", "Si", "Si", "Si", "Si", "Si", "Si", "Si", "Si", "Si", "Si", "Si", "Si", "Si", "Si", "Si", "Si", "Si", "Si", "Si", "Si", "Si", "Ta", "Si", "Si", "Si", "Si", "Si", "Si", "Si", "Si", "Ta", "Ta", "Ta", "Ta", "Ta", "Ta", "Ta", "Ta", "Ta", "Ta", "C", "C", "C", "C", "C", "C", "C", "C", "C", "C", "Ta", "Ta", "Ta", "Ta", "Ta", "Ta", "Ta", "Ta", "Ta", "Ta", "Al", "Al", "Al", "Al", "Al", "Al", "Al", "Al", "Al", "Al", "Ta", "Ta", "Ta", "Ta", "Ta", "Ta", "Ta", "Ta", "Ta", "Ta", "C", "C", "C", "C", "C", "C", "C", "C", "C", "C", "Ta", "Ta", "Ta", "Ta", "Ta", "Ta", "Ta", "Ta", "Ta", "Ta", "Al", "Al", "Al", "Al", "Al", "Al", "Al", "Al", "Al", "Al"], "cartesian_positions_angstrom": [[-4.349, 1.69, -16.293], [-2.794, 4.428, -16.281], [-5.905, 4.433, -16.28], [-7.423, 1.717, -16.269], [-1.253, 1.71, -16.262], [-8.975, 4.454, -16.264], [-10.533, 1.752, -16.248], [-12.069, 4.469, -16.219], [-15.088, 4.467, -16.206], [-13.597, 1.752, -16.192], [-4.353, 5.324, -15.081], [-5.891, 2.623, -15.076], [-8.971, 2.645, -15.068], [-2.806, 2.585, -15.063], [-7.396, 5.318, -15.039], [-10.504, 5.407, -15.021], [-1.29, 5.374, -15.013], [-12.056, 2.652, -14.968], [-15.134, 2.637, -14.96], [-13.561, 5.404, -14.925], [-4.347, 3.489, -13.864], [-1.313, 3.548, -13.825], [-10.487, 3.598, -13.804], [-8.905, 0.819, -13.804], [-2.84, 0.802, -13.772], [-5.835, 0.82, -13.735], [-7.454, 3.481, -13.727], [-15.161, 0.806, -13.692], [-13.554, 3.593, -13.684], [-12.011, 0.868, -13.677], [-12.006, 4.399, -11.782], [-1.268, 1.983, -11.782], [-9.475, 2.347, -11.776], [-4.351, 4.97, -11.782], [-5.728, 2.808, -11.707], [-6.908, 4.96, -11.705], [-13.94, 2.009, -11.686], [-15.31, 4.153, -11.692], [-9.564, 5.028, -11.446], [-1.818, 1.286, -9.625], [-11.57, 5.312, -9.622], [-3.878, 0.191, -9.614], [-5.75, 1.641, -9.611], [-9.649, 1.429, -9.596], [-13.475, 1.224, -9.566], [-15.358, 5.255, -9.575], [-7.626, 0.178, -9.538], [-3.824, 4.146, -7.751], [-1.922, 2.71, -7.736], [-13.465, 2.642, -7.68], [-7.677, 4.149, -7.687], [-9.606, 2.763, -7.677], [-11.569, 4.028, -7.673], [-15.37, 3.99, -7.646], [-5.755, 2.838, -7.643], [-13.46, 1.323, -5.748], [-9.617, 1.361, -5.772], [-5.754, 1.38, -5.78], [-1.925, 1.368, -5.785], [-11.535, -0.014, -5.772], [-7.69, 0.031, -5.752], [-3.834, 0.008, -5.78], [-0.008, -0.014, -5.774], [-11.539, 4.08, -3.846], [-7.693, 4.08, -3.846], [-3.846, 4.08, -3.846], [0.0, 4.08, -3.846], [-9.616, 2.72, -3.846], [-5.77, 2.72, -3.846], [-1.923, 2.72, -3.846], [-13.462, 2.72, -3.846], [-9.616, 1.36, -1.923], [-5.77, 1.36, -1.923], [-1.923, 1.36, -1.923], [-13.462, 1.36, -1.923], [-7.693, 0.0, -1.923], [-3.846, 0.0, -1.923], [0.0, 0.0, -1.923], [-11.539, 0.0, -1.923], [-7.693, 4.08, 0.0], [-3.846, 4.08, 0.0], [0.0, 4.08, 0.0], [-11.539, 4.08, 0.0], [-5.77, 2.72, 0.0], [-1.923, 2.72, 0.0], [-13.462, 2.72, 0.0], [-9.616, 2.72, 0.0], [-5.77, 1.36, 1.923], [-1.923, 1.36, 1.923], [-13.462, 1.36, 1.923], [-9.616, 1.36, 1.923], [-3.846, 0.0, 1.923], [0.0, 0.0, 1.923], [-11.539, 0.0, 1.923], [-7.693, 0.0, 1.923], [-3.846, 4.08, 3.846], [0.0, 4.08, 3.846], [-11.539, 4.08, 3.846], [-7.693, 4.08, 3.846], [-1.923, 2.72, 3.846], [-13.462, 2.72, 3.846], [-9.616, 2.72, 3.846], [-5.77, 2.72, 3.846], [-1.935, 1.374, 5.774], [-13.463, 1.375, 5.773], [-9.62, 1.329, 5.753], [-5.762, 1.352, 5.779], [-0.004, 0.036, 5.748], [-11.548, -0.002, 5.772], [-7.685, -0.021, 5.781], [-3.854, -0.007, 5.784], [-7.691, 3.961, 7.643], [-1.919, 2.812, 7.643], [-13.505, 2.771, 7.674], [-11.54, 4.038, 7.677], [-15.397, 4.16, 7.682], [-9.614, 2.65, 7.688], [-3.855, 4.093, 7.734], [-5.758, 2.658, 7.746], [-9.568, 1.176, 9.537], [-1.912, 1.545, 9.57], [-0.029, 0.136, 9.569], [-11.596, 5.37, 9.598], [-7.686, 5.16, 9.61], [-5.817, 1.173, 9.608], [-13.509, 1.489, 9.625], [-3.76, 0.075, 9.626], [-11.5, 1.777, 11.442], [-1.865, 2.645, 11.69], [-0.499, 4.794, 11.688], [-7.667, 3.997, 11.706], [-8.846, 1.841, 11.697], [-6.298, 1.832, 11.774], [-13.942, 2.413, 11.779], [-11.42, 4.454, 11.777], [-3.195, 4.813, 11.778], [-13.956, 0.5, 13.67], [-0.114, 3.21, 13.683], [-1.722, 0.56, 13.687], [-9.399, 3.322, 13.718], [-7.781, 0.547, 13.732], [-4.781, 0.565, 13.767], [-10.852, 0.545, 13.803], [-12.431, 3.205, 13.802], [-3.254, 3.258, 13.82], [-6.292, 3.314, 13.86], [-0.119, 1.398, 14.921], [-1.692, 4.165, 14.957], [-13.999, 4.151, 14.965], [-3.234, 1.43, 15.008], [-12.449, 1.396, 15.02], [-9.341, 1.484, 15.035], [-4.749, 4.22, 15.056], [-10.915, 4.158, 15.067], [-7.835, 4.18, 15.072], [-6.295, 1.48, 15.076], [-0.154, 5.051, 16.189], [-1.645, 2.337, 16.202], [-14.014, 2.334, 16.218], [-12.478, 5.05, 16.248], [-10.918, 2.35, 16.263], [-3.195, 5.096, 16.26], [-9.365, 5.084, 16.267], [-7.848, 2.372, 16.278], [-4.736, 2.379, 16.277], [-6.293, 5.117, 16.289], [-14.018, 0.544, 18.464], [-12.48, 3.255, 18.472], [-1.657, 0.565, 18.47], [-0.15, 3.277, 18.463], [-4.745, 0.568, 18.483], [-3.184, 3.274, 18.472], [-7.849, 0.563, 18.488], [-6.296, 3.284, 18.485], [-10.934, 0.541, 18.477], [-9.39, 3.278, 18.482], [-13.996, 2.353, 20.703], [-12.458, 5.072, 20.7], [-1.677, 2.362, 20.707], [-0.144, 5.077, 20.708], [-4.752, 2.368, 20.699], [-3.213, 5.085, 20.698], [-7.836, 2.364, 20.701], [-6.294, 5.086, 20.7], [-10.918, 2.354, 20.701], [-9.378, 5.079, 20.703], [-0.144, 1.444, 21.944], [-13.99, 4.159, 21.941], [-3.216, 1.452, 21.937], [-1.681, 4.169, 21.943], [-6.292, 1.453, 21.933], [-4.753, 4.174, 21.933], [-9.371, 1.444, 21.936], [-7.831, 4.17, 21.936], [-12.452, 1.438, 21.937], [-10.912, 4.159, 21.937], [-13.992, 0.529, 23.178], [-12.451, 3.247, 23.178], [-1.686, 0.538, 23.185], [-0.147, 3.254, 23.184], [-4.756, 0.542, 23.175], [-3.223, 3.262, 23.181], [-7.827, 0.538, 23.179], [-6.29, 3.26, 23.174], [-10.91, 0.528, 23.176], [-9.367, 3.251, 23.176], [-14.003, 2.325, 25.401], [-12.462, 5.045, 25.394], [-1.711, 2.352, 25.414], [-0.162, 5.065, 25.408], [-4.766, 2.335, 25.422], [-3.247, 5.064, 25.421], [-7.8, 2.34, 25.41], [-6.273, 5.048, 25.413], [-10.908, 2.326, 25.396], [-9.36, 5.043, 25.398]]}, "structure_relaxed_in_r2scan": {"lattice_angstrom": [[0.0, 5.44, 0.0], [-15.386, 0.0, 0.0], [-6.543, -1.209, 43.865]], "species": ["Ta", "Ta", "Ta", "Ta", "Ta", "Ta", "Ta", "Ta", "Ta", "Ta", "C", "C", "C", "C", "C", "C", "C", "C", "C", "C", "Ta", "Ta", "Ta", "Ta", "Ta", "Ta", "Ta", "Ta", "Ta", "Ta", "Si", "Si", "Si", "Si", "Si", "Si", "Si", "Si", "Ta", "Si", "Si", "Si", "Si", "Si", "Si", "Si", "Si", "Si", "Si", "Si", "Si", "Si", "Si", "Si", "Si", "Si", "Si", "Si", "Si", "Si", "Si", "Si", "Si", "Si", "Si", "Si", "Si", "Si", "Si", "Si", "Si", "Si", "Si", "Si", "Si", "Si", "Si", "Si", "Si", "Si", "Si", "Si", "Si", "Si", "Si", "Si", "Si", "Si", "Si", "Si", "Si", "Si", "Si", "Si", "Si", "Si", "Si", "Si", "Si", "Si", "Si", "Si", "Si", "Si", "Si", "Si", "Si", "Si", "Si", "Si", "Si", "Si", "Si", "Si", "Si", "Si", "Si", "Si", "Si", "Si", "Si", "Si", "Si", "Si", "Si", "Si", "Si", "Ta", "Si", "Si", "Si", "Si", "Si", "Si", "Si", "Si", "Ta", "Ta", "Ta", "Ta", "Ta", "Ta", "Ta", "Ta", "Ta", "Ta", "C", "C", "C", "C", "C", "C", "C", "C", "C", "C", "Ta", "Ta", "Ta", "Ta", "Ta", "Ta", "Ta", "Ta", "Ta", "Ta", "Al", "Al", "Al", "Al", "Al", "Al", "Al", "Al", "Al", "Al", "Ta", "Ta", "Ta", "Ta", "Ta", "Ta", "Ta", "Ta", "Ta", "Ta", "C", "C", "C", "C", "C", "C", "C", "C", "C", "C", "Ta", "Ta", "Ta", "Ta", "Ta", "Ta", "Ta", "Ta", "Ta", "Ta", "Al", "Al", "Al", "Al", "Al", "Al", "Al", "Al", "Al", "Al"], "cartesian_positions_angstrom": [[-4.376, 1.698, -16.284], [-2.823, 4.427, -16.286], [-5.931, 4.449, -16.284], [-7.451, 1.742, -16.268], [-1.288, 1.704, -16.277], [-8.994, 4.475, -16.27], [-10.552, 1.76, -16.256], [-12.09, 4.472, -16.247], [-15.121, 4.462, -16.222], [-13.62, 1.751, -16.22], [-4.375, 5.335, -15.06], [-5.918, 2.616, -15.053], [-8.989, 2.678, -15.059], [-2.842, 2.598, -15.059], [-7.426, 5.349, -15.024], [-10.542, 5.411, -15.031], [-1.318, 5.365, -15.023], [-12.073, 2.662, -14.981], [-15.168, 2.639, -14.996], [-13.59, 5.402, -14.948], [-4.376, 3.503, -13.872], [-1.333, 3.538, -13.837], [-10.508, 3.613, -13.805], [-8.958, 0.858, -13.814], [-2.841, 0.811, -13.777], [-5.865, 0.783, -13.741], [-7.446, 3.537, -13.731], [-15.193, 0.815, -13.714], [-13.583, 3.578, -13.705], [-12.061, 0.849, -13.728], [-12.025, 4.478, -11.822], [-1.307, 1.974, -11.796], [-9.326, 2.404, -11.782], [-4.279, 4.991, -11.794], [-5.67, 2.824, -11.684], [-6.833, 4.911, -11.656], [-14.034, 2.024, -11.699], [-15.347, 4.162, -11.702], [-9.557, 5.052, -11.467], [-1.812, 1.297, -9.61], [-11.577, 5.295, -9.664], [-3.847, 0.147, -9.593], [-5.722, 1.601, -9.612], [-9.611, 1.439, -9.633], [-13.459, 1.259, -9.577], [-15.344, 5.28, -9.581], [-7.612, 0.151, -9.524], [-3.818, 4.126, -7.729], [-1.908, 2.71, -7.724], [-13.459, 2.657, -7.679], [-7.678, 4.126, -7.687], [-9.617, 2.751, -7.685], [-11.566, 4.041, -7.687], [-15.364, 4.007, -7.646], [-5.75, 2.815, -7.643], [-13.457, 1.33, -5.751], [-9.616, 1.361, -5.773], [-5.755, 1.369, -5.777], [-1.921, 1.368, -5.78], [-11.535, -0.014, -5.774], [-7.692, 0.019, -5.756], [-3.828, 0.005, -5.775], [-0.0, -0.008, -5.77], [-11.539, 4.08, -3.846], [-7.693, 4.08, -3.846], [-3.846, 4.08, -3.846], [0.0, 4.08, -3.846], [-9.616, 2.72, -3.846], [-5.77, 2.72, -3.846], [-1.923, 2.72, -3.846], [-13.462, 2.72, -3.846], [-9.616, 1.36, -1.923], [-5.77, 1.36, -1.923], [-1.923, 1.36, -1.923], [-13.462, 1.36, -1.923], [-7.693, 0.0, -1.923], [-3.846, 0.0, -1.923], [0.0, 0.0, -1.923], [-11.539, 0.0, -1.923], [-7.693, 4.08, 0.0], [-3.846, 4.08, 0.0], [0.0, 4.08, 0.0], [-11.539, 4.08, 0.0], [-5.77, 2.72, 0.0], [-1.923, 2.72, 0.0], [-13.462, 2.72, 0.0], [-9.616, 2.72, 0.0], [-5.77, 1.36, 1.923], [-1.923, 1.36, 1.923], [-13.462, 1.36, 1.923], [-9.616, 1.36, 1.923], [-3.846, 0.0, 1.923], [0.0, 0.0, 1.923], [-11.539, 0.0, 1.923], [-7.693, 0.0, 1.923], [-3.846, 4.08, 3.846], [0.0, 4.08, 3.846], [-11.539, 4.08, 3.846], [-7.693, 4.08, 3.846], [-1.923, 2.72, 3.846], [-13.462, 2.72, 3.846], [-9.616, 2.72, 3.846], [-5.77, 2.72, 3.846], [-1.926, 1.37, 5.771], [-13.46, 1.376, 5.776], [-9.618, 1.342, 5.757], [-5.753, 1.356, 5.776], [0.004, 0.031, 5.751], [-11.542, 0.001, 5.773], [-7.68, -0.008, 5.777], [-3.846, -0.006, 5.78], [-7.677, 3.988, 7.644], [-1.905, 2.796, 7.646], [-13.493, 2.762, 7.688], [-11.544, 4.052, 7.686], [-15.386, 4.146, 7.68], [-9.606, 2.677, 7.687], [-3.835, 4.093, 7.725], [-5.745, 2.677, 7.729], [-9.54, 1.214, 9.525], [-1.886, 1.525, 9.582], [-0.001, 0.106, 9.578], [-11.54, 5.365, 9.634], [-7.65, 5.204, 9.612], [-5.776, 1.218, 9.595], [-13.506, 1.509, 9.667], [-3.74, 0.068, 9.611], [-11.483, 1.753, 11.468], [-1.89, 2.642, 11.703], [-0.579, 4.781, 11.7], [-7.601, 3.983, 11.685], [-8.762, 1.896, 11.656], [-6.213, 1.818, 11.794], [-13.951, 2.331, 11.823], [-11.252, 4.4, 11.784], [-3.23, 4.83, 11.795], [-13.991, 0.52, 13.732], [-0.126, 3.23, 13.707], [-1.736, 0.553, 13.715], [-9.375, 3.268, 13.732], [-7.795, 0.584, 13.743], [-4.77, 0.557, 13.778], [-10.889, 0.508, 13.818], [-12.438, 3.194, 13.807], [-3.262, 3.269, 13.838], [-6.305, 3.304, 13.874], [-0.134, 1.407, 14.951], [-1.711, 4.17, 14.998], [-14.003, 4.146, 14.984], [-3.247, 1.443, 15.024], [-12.473, 1.396, 15.034], [-9.356, 1.456, 15.027], [-4.771, 4.21, 15.06], [-10.919, 4.128, 15.061], [-7.847, 4.19, 15.054], [-6.304, 1.472, 15.061], [-0.164, 5.058, 16.222], [-1.664, 2.347, 16.224], [-14.019, 2.337, 16.25], [-12.482, 5.046, 16.26], [-10.925, 2.332, 16.272], [-3.216, 5.105, 16.278], [-9.38, 5.064, 16.27], [-7.86, 2.358, 16.286], [-4.751, 2.382, 16.287], [-6.305, 5.109, 16.285], [-14.017, 0.542, 18.469], [-12.474, 3.255, 18.475], [-1.667, 0.572, 18.474], [-0.158, 3.28, 18.466], [-4.763, 0.57, 18.491], [-3.197, 3.276, 18.477], [-7.857, 0.568, 18.489], [-6.306, 3.291, 18.489], [-10.933, 0.537, 18.481], [-9.396, 3.275, 18.484], [-14.005, 2.35, 20.685], [-12.466, 5.065, 20.681], [-1.688, 2.36, 20.692], [-0.156, 5.072, 20.689], [-4.764, 2.367, 20.686], [-3.225, 5.084, 20.685], [-7.846, 2.357, 20.688], [-6.306, 5.084, 20.689], [-10.925, 2.346, 20.685], [-9.385, 5.071, 20.691], [-0.154, 1.438, 21.935], [-14.002, 4.154, 21.931], [-3.23, 1.447, 21.934], [-1.694, 4.165, 21.938], [-6.305, 1.446, 21.932], [-4.765, 4.171, 21.93], [-9.383, 1.433, 21.933], [-7.845, 4.163, 21.935], [-12.465, 1.431, 21.927], [-10.923, 4.151, 21.93], [-14.002, 0.52, 23.173], [-12.464, 3.236, 23.176], [-1.696, 0.531, 23.184], [-0.157, 3.246, 23.182], [-4.767, 0.533, 23.178], [-3.234, 3.253, 23.182], [-7.841, 0.524, 23.183], [-6.301, 3.249, 23.176], [-10.925, 0.515, 23.175], [-9.381, 3.235, 23.177], [-14.01, 2.317, 25.382], [-12.472, 5.029, 25.377], [-1.704, 2.342, 25.393], [-0.163, 5.061, 25.386], [-4.771, 2.324, 25.402], [-3.245, 5.056, 25.4], [-7.81, 2.33, 25.389], [-6.28, 5.031, 25.393], [-10.919, 2.307, 25.377], [-9.378, 5.03, 25.375]]}}], "notes_on_the_results": {"notes": ["the search could add or remove atoms at the chemical potentials given, as if from a reservoir, and the interface energy includes what that gained; had the two crystals been their only source, with pure elements left over, the same cells would give 1.35 J/m², or less if those elements reacted in turn"]}, "run_times": ["structure search with the learned potential PET-MAD, 3 runs (198 to 229 atoms): 579 to 1,627 s each on 16 vCPUs (AMD EPYC, Intel Xeon).", "r²SCAN relaxation in our DFT code (216 atoms): 498 s on 16 vCPUs (AMD EPYC).", "r²SCAN single point in our DFT code (216 atoms): 1,232 s on 16 vCPUs (AMD EPYC)."]}